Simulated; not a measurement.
{"formula": "SrAlTcO5", "space_group": "C2/c", "property": "magnetic ground state among collinear orders", "method": {"name": "r²SCAN", "program": "dft", "known_error": "On insulators without a U in our tests, it told rightly whether a magnet has a net moment or is an antiferromagnet in 124 of 135, missed measured ordered moments by 0.4 μB on average, and gave an order to 9 of 22 that really have none. Its competing phases and elements may have used any of our builds. Put on one zero, their energies agreed within 0.13 meV per atom in nine of ten, but about one magnetic run in fifty ended in another state."}, "notes": ["The moments are spins alone, and a site's is that within a sphere whose radius is about 0.4 of its atom's shortest bond. That holds only a third to three quarters of a 4d or 5d ion's spin.", "A label such as O1 counts that element's sites, in the structure's order."], "caution": "Some of these results are doubtful; see the notes after them.", "structure": {"cell": {"a": 6.821, "b": 9.091, "c": 7.267, "beta": 114.56}, "sites": [["Sr", "4e", 0, 0.3316, 0.25], ["Al", "4e", 0, 0.6894, 0.25], ["Tc", "4a", 0, 0, 0], ["O", "4e", 0, 0.0505, 0.25], ["O", "8f", 0.0954, 0.2039, 0.6015], ["O", "8f", 0.1996, 0.4343, 0.9063]], "relaxed_in": "r²SCAN", "starting_structure": "a calculated one from the Alexandria database"}, "values": {"magnetic_order": "antiferromagnetic", "kind_of_order_is_decided_in_this_method": true, "net_moment_μB_per_formula_unit": 0.0, "site_moments_μB": {"Tc": [1.03, -1.03], "O1": [0.05, -0.05], "O2": [0.07, -0.07], "O3": [0.09, -0.09]}, "list_of_orders": [{"order": "the ground state's order (spins opposed in none of the Tc–Tc pairs at 3.64 Å and all at 5.68 Å)", "energy_meV_per_magnetic_atom": -6.4}, {"order": "spins opposed in none of the Tc–Tc pairs at 3.64 Å and half at 5.68 Å", "energy_meV_per_magnetic_atom": -3.7}, {"order": "parallel spins", "energy_meV_per_magnetic_atom": 0}, {"order": "spins opposed in half of the Tc–Tc pairs at 3.64 Å and all at 5.68 Å", "energy_meV_per_magnetic_atom": 12.2}, {"order": "spins opposed in all of the Tc–Tc pairs at 3.64 Å and half at 5.68 Å", "energy_meV_per_magnetic_atom": 99}]}, "ground_state": {"method": "r²SCAN", "program": "dft", "energy_above_hull_meV_per_atom": 60}, "notes_on_the_results": {"notes": ["By their coarse meshes of k-points, the list's energies can be several meV off.", "Spins are parallel out to 3.63 Å, and opposed in all of the Tc–Tc pairs at 5.68 Å and in all at 5.93 Å. The spins form alternating (010) layers, 4.5 Å apart. The pairs that O bridges at over 140° are Tc–O–Tc at 3.63 Å (152°), all parallel.", "This is the lowest state found from 12 collinear starts. The list's distances and energies, per Tc, are from rougher runs with fewer k-points, on the structure relaxed from parallel spins. With the two compared states relaxed and with the full k-points, this state lies 7.2 meV per Tc below parallel spins. The list leaves out further states, from +15.8 up.", "Without a U, the gap in r²SCAN of a compound with moments on an open d shell can be several times too narrow."]}}